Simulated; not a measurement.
{"film": "amorphous In–Ga–Zn oxide (In:Ga:Zn = 3:1:2)", "defect": "an oxygen vacancy", "method": "Plane-wave PAW DFT in VASP 6.6.1, with the potentials In_d, Ga_d_GW, Zn, O and H, at 450 eV, in a periodic amorphous cell of about 72 metal atoms, made self-consistent at the one k-point (¼, ¼, ¼). Each run begins with a rough one in PBEsol, which in a charged cell gives a BRMIX warning, as it starts from neutral atoms. Every run is a single point at a structure that r²SCAN relaxed in our DFT code, in a cell that a learned potential had quenched. A defect's structure is a minimum from a search about one site. It needn't be the lowest there, nor its charge the stable one. The cell has one defect for about 100 O, and a uniform background cancels any charge. Its O are matched to the perfect film's by the least movement, which also names any vacant site, and a distance from the defect is from the nearest of that site and its H. r²SCAN and LAK are meta-GGAs, and HSE06 is a screened hybrid. A hyperfine coupling, as ESR or ENDOR sees it, is between the cell's one unpaired electron and a nucleus, with the atoms at rest, scalar relativity and no spin–orbit coupling. It has an isotropic (Fermi contact) part and a dipolar one, and its principal values include both. The core's polarisation is included for O, and left out for the metals. The nuclear g-factors are 5.586 for ¹H, −0.758 for ¹⁷O, 1.231 for ¹¹⁵In, 1.344 for ⁶⁹Ga and 0.350 for ⁶⁷Zn, from PySCF's table. An atom's spin is that within its own sphere, so the atoms' spins add up to less than one, and H's small sphere holds only about 37% of a neutral H atom's. The spread is the share of the atoms over which the spin lies, by the participation ratio of their spins' sizes. The pattern's standard deviation is that in field of all the ESR lines together, resolved splittings included, from the couplings of all the cell's In, Ga and H, taken as those isotopes, over all directions, at a g of 2 and in a much greater field. It isn't one line's width, and where one nucleus gives most of it, ESR may see separate lines. In, Ga and Zn count as bonded to O within 2.65, 2.35 and 2.5 Å, and to H within 2.45, 2.2 and 2.25, and H to O within 1.3.", "film's_making": "The film is modelled by 7 cubic, periodic and stoichiometric cells of 168 atoms, with no surface and no hydrogen of their own. A learned potential cooled each from a melt, at 10 K/ps from 1,900 to 700 K, at no pressure. 1 more of this film's cells was dropped for beginning to crystallise. r²SCAN relaxed the cells to zero pressure, though a cube keeps a shear stress of about 1 GPa, and aged them: it put a vacancy (neutral, and +2) or a proton at each O, or a hydride beside each metal atom, relaxed, undid that and relaxed again, and kept any form that was over 0.04 eV lower with no O–O or metal–metal bond. A wider search can still find lower ones. A sputtered or ALD film isn't made so, and its structure may differ.", "known_errors": "Such a form is almost never the stable one, and many sites have none. Of about 2,100, 99% lay over the mean of the two neighbouring charges in HSE06, and a neutral H atom by 1.7 to 3.2 eV. In eight small radicals in r²SCAN, each element's largest principal values were on average within 3% of those of PySCF with all electrons. In another, whose spin lies in a p orbital of O, r²SCAN's isotropic part there was 50% too large, and HSE06's 4%. At a Zn with spin in its d shell, the core's term that is left out can exceed the isotropic coupling. In six defects' cells in r²SCAN, four k-points moved the largest isotropic coupling by at most 3%, though in three the gap closed, so a larger cell, which wasn't tried, might not hold the electron so. LAK's and HSE06's values are at r²SCAN's structure, and would differ at their own. No second code has repeated a film.", "lab_check": "Against the largest principal values at ten nuclei, of interstitial Zn in ZnSe, H in CaF₂, muonium in MgO and the radicals ZnH, GaO and InO, HSE06's median miss was 5%, with eight within 30%, which passes our bars of 15% and three quarters. r²SCAN's was 5%, and LAK's 6%. But the only Ga and In among them, in GaO and InO, were 46 and 68% too small in HSE06, 30 and 44% in r²SCAN, and 10 and 12% in LAK. We found no measured coupling of a vacancy, or in a film.", "series": "Hyperfine couplings: oxygen vacancies in amorphous In–Ga–Zn oxide (In:Ga:Zn = 3:1:2)", "cell": {"name": "cell 4, site 73", "atoms_with_no_defect": "In36 Ga12 Zn24 O96", "side_Å": 12.93, "film's_density_g/cm³": 6.19}, "charge": "+1", "metals_about_the_vacant_site_in_the_perfect_film": "In2GaZn", "atoms_within_4_Å_of_the_defect_or_described_below,_by_their_numbers_in_this_cell,_xyz_in_Å": "the vacant site: 0.00 0.00 0.00; In 24: 1.73 0.11 0.10; In 3: -1.03 0.83 -1.38; O 131: 0.35 1.81 1.18; Ga 45: -1.12 0.87 1.71; O 155: -2.38 0.85 0.35; O 96: -0.45 -0.67 2.46; O 156: -1.97 -1.00 -1.79; Zn 49: -1.35 -2.51 -0.77; O 161: 0.35 -3.04 -0.25; O 153: 0.52 2.56 -1.61; O 141: 2.74 -1.64 0.08; O 137: 2.42 0.36 2.12; O 76: 2.72 0.27 -1.89; Ga 47: 0.37 3.35 0.07; O 87: -0.29 0.68 -3.35; O 148: -2.64 -2.37 0.77; Zn 57: -3.66 -0.84 -0.07; Zn 67: -0.96 -1.08 -3.56; O 152: -2.30 2.42 -2.04; In 33: 1.44 -1.03 3.53; In 29: -0.68 3.30 -3.25; In 23: 3.83 -2.97 1.28", "about_this_form": ["In r²SCAN this form's highest filled level lies over the conduction edge or within 0.6 eV of it, so in a larger cell the band may take its electrons.", "The perfect film here is a lower form of the cell, to which the search for this defect led."], "electrons": "one more than O²⁻, OH⁻, H⁻ and H₂ need", "spin's_spread": {"r²SCAN": 0.058, "LAK": 0.052, "HSE06": 0.046}, "atom_with_the_most_spin_in_its_sphere": {"r²SCAN": "In 24", "LAK": "In 24", "HSE06": "In 24"}, "nuclei,_which_are_any_H_and_the_atoms_with_the_most_spin_or_contact_density": [{"nucleus": "¹¹⁵In of atom 24", "neighbours": "O at 2.02, 2.15, 2.23 and 2.45 Å; nearest metal In at 3.21 Å", "from_the_defect_Å": 1.73, "in_the_perfect_film": "O at 2.05, 2.11, 2.13, 2.14 and 2.34 Å; nearest metal In at 3.17 Å", "moved_from_there_Å": 0.39, "spin_in_s,_p_and_d": {"r²SCAN": "0.099 0.064 0.007", "LAK": "0.106 0.073 0.005", "HSE06": "0.117 0.065 0.009"}, "isotropic_coupling_MHz": {"r²SCAN": 3058, "LAK": 3058, "HSE06": 3307}, "principal_values_MHz": {"r²SCAN": [2987, 2996, 3191], "LAK": [2980, 2989, 3205], "HSE06": [3230, 3239, 3453]}}, {"nucleus": "¹¹⁵In of atom 3", "neighbours": "O at 2.10, 2.11, 2.14, 2.19 and 2.33 Å; nearest metal Zn at 2.90 Å", "from_the_defect_Å": 1.91, "in_the_perfect_film": "O at 2.05, 2.09, 2.15, 2.22, 2.31 and 2.33 Å; nearest metal Zn at 2.96 Å", "moved_from_there_Å": 0.28, "spin_in_s,_p_and_d": {"r²SCAN": "0.031 0.035 0.011", "LAK": "0.032 0.040 0.011", "HSE06": "0.037 0.037 0.011"}, "isotropic_coupling_MHz": {"r²SCAN": 936, "LAK": 918, "HSE06": 1011}, "principal_values_MHz": {"r²SCAN": [892, 894, 1023], "LAK": [868, 871, 1015], "HSE06": [961, 964, 1107]}}, {"nucleus": "¹⁷O of atom 131", "neighbours_(and_how_many_O_each_metal_has)": "Ga at 1.82 Å (4 O), Ga at 1.90 Å (5 O), In at 2.40 Å (6 O), In at 2.45 Å (4 O)", "from_the_defect_Å": 2.19, "in_the_perfect_film": "Ga at 1.85 Å (5 O), Ga at 1.86 Å (4 O), In at 2.20 Å (6 O)", "moved_from_there_Å": 0.7, "spin_in_s,_p_and_d": {"r²SCAN": "0.008 0.070 0.000", "LAK": "0.008 0.072 0.000", "HSE06": "0.009 0.072 0.000"}, "isotropic_coupling_MHz": {"r²SCAN": -74, "LAK": -78, "HSE06": -79}, "principal_values_MHz": {"r²SCAN": [-60, -61, -102], "LAK": [-64, -65, -105], "HSE06": [-64, -65, -109]}}, {"nucleus": "¹⁷O of atom 76", "neighbours_(and_how_many_O_each_metal_has)": "Zn at 2.12 Å (5 O), In at 2.14 Å (6 O), In at 2.23 Å (4 O), In at 2.25 Å (6 O)", "from_the_defect_Å": 3.32, "in_the_perfect_film": "Zn at 2.06 Å (5 O), In at 2.14 Å (5 O), In at 2.27 Å (6 O), In at 2.28 Å (6 O)", "moved_from_there_Å": 0.08, "spin_in_s,_p_and_d": {"r²SCAN": "0.005 0.044 0.000", "LAK": "0.005 0.047 0.000", "HSE06": "0.005 0.043 0.000"}, "isotropic_coupling_MHz": {"r²SCAN": -40.4, "LAK": -41.9, "HSE06": -43.0}, "principal_values_MHz": {"r²SCAN": [-31.7, -32.0, -57.7], "LAK": [-33.1, -33.6, -58.9], "HSE06": [-34.2, -34.5, -60.4]}}, {"nucleus": "¹¹⁵In of atom 23", "neighbours": "O at 2.08, 2.10, 2.13, 2.16, 2.21 and 2.47 Å; nearest metal In at 3.12 Å", "from_the_defect_Å": 5.01, "in_the_perfect_film": "O at 2.07, 2.11, 2.12, 2.18, 2.22 and 2.52 Å; nearest metal In at 3.15 Å", "moved_from_there_Å": 0.04, "spin_in_s,_p_and_d": {"r²SCAN": "0.002 0.001 0.001", "LAK": "0.002 0.001 0.001", "HSE06": "0.002 0.001 0.001"}, "isotropic_coupling_MHz": {"r²SCAN": 48.0, "LAK": 39.7, "HSE06": 41.6}, "principal_values_MHz": {"r²SCAN": [46.2, 46.5, 51.2], "LAK": [37.8, 38.1, 43.2], "HSE06": [39.8, 40.0, 45.0]}}, {"nucleus": "¹¹⁵In of atom 29", "neighbours": "O at 2.05, 2.11, 2.17, 2.21 and 2.25 Å; nearest metal Zn at 3.09 Å", "from_the_defect_Å": 4.68, "in_the_perfect_film": "O at 2.13, 2.14, 2.15, 2.24, 2.31 and 2.38 Å; nearest metal Zn at 3.10 Å", "moved_from_there_Å": 1.15, "spin_in_s,_p_and_d": {"r²SCAN": "0.002 0.000 0.000", "LAK": "0.002 0.000 0.000", "HSE06": "0.002 0.000 0.000"}, "isotropic_coupling_MHz": {"r²SCAN": 67.2, "LAK": 51.5, "HSE06": 55.3}, "principal_values_MHz": {"r²SCAN": [66.2, 66.5, 68.8], "LAK": [50.5, 50.8, 53.1], "HSE06": [54.2, 54.5, 57.0]}}], "ESR_pattern's_standard_deviation_mT": {"whole": {"r²SCAN": 328.6, "LAK": 328.0, "HSE06": 355.2}, "without_the_nucleus_that_adds_most": {"r²SCAN": 97.2, "LAK": 95.0, "HSE06": 104.5}}, "run_times": ["r²SCAN single point with spin, and hyperfine couplings, in VASP (167 atoms): 2,395 s on 16 vCPUs (AMD EPYC).", "LAK single point with spin, and hyperfine couplings, in VASP (167 atoms): 2,618 s on 16 vCPUs (AMD EPYC).", "HSE06 single point with spin, and hyperfine couplings, in VASP (167 atoms): 3,672 s on 32 vCPUs (AMD EPYC)."]}